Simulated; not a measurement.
{"formula": "KYF4", "space_group": "P3_1", "property": "effective masses", "method": {"name": "r²SCAN without spin–orbit coupling or phonons, as the bare bands' conductivity masses, averaged over each edge's carriers at 300 K", "program": "The DFT code and BoltzTraP2 26.3.1", "known_error": "We have no test on bands as narrow as its holes', whose masses depend strongly on the functional, and whose real carriers often hop as small polarons, while in our tests the electrons' masses of 12 semiconductors were 8% off HSE06's."}, "notes": ["A carrier's mass is the harmonic mean over directions.", "The distance to the next band is the least at one k-point, among the states within 0.1 eV of the edge.", "A density-of-states mass gives the effective density of states at 300 K, and can lie under the conductivity mass where a band isn't parabolic.", "Values are capped at 50 mₑ. A heavier mass is only rough, and the interpolation's noise can make it far too light.", "The remaining notes are on the crystal's structure and ground state.", "The gap of a halide in r²SCAN is typically 25 to 35% too narrow, by our tests."], "caution": "The crystal's structure or ground state is in some doubt; see the notes after the results.", "values": {"electron_mass_mₑ": 0.6, "electron_density_of_states_mass_mₑ": 0.59, "effective_density_of_conduction_states_at_300_K_per_cm3": 1.1e+19, "conduction_bottom_at": "Γ", "distance_to_the_next_conduction_band_eV": 0.8, "hole_mass_mₑ": "over 50", "hole_masses_by_direction_mₑ": {"in the ab plane": "over 50", "along c": 34}, "hole_density_of_states_mass_mₑ": 24, "effective_density_of_valence_states_at_300_K_per_cm3": 2.9e+21, "valence_top_at": "A", "distance_to_the_next_valence_band_eV": 0.0}, "structure": {"cell": {"a": 8.137, "c": 10.139}, "sites": [["K", "3a", -0.0011, 0.1665, 0], ["K", "3a", 0.5002, 0.1535, 0.9708], ["Y", "3a", 0.1534, 0.4966, 0.6439], ["Y", "3a", 0.3404, 0.3083, 0.3141], ["F", "3a", 0.0086, 0.6164, 0.7617], ["F", "3a", 0.0465, 0.1849, 0.2573], ["F", "3a", 0.0824, 0.7341, 0.1896], ["F", "3a", 0.136, 0.6428, 0.4587], ["F", "3a", 0.2165, 0.6179, 0.9741], ["F", "3a", 0.2279, 0.0172, 0.4113], ["F", "3a", 0.4595, 0.1396, 0.2243], ["F", "3a", 0.5301, 0.1594, 0.7165]], "relaxed_in": "r²SCAN", "starting_structure": "a calculated one from the Materials Cloud three-dimensional crystals database, as copied in the data set Massive Atomic Diversity"}, "ground_state": {"method": "r²SCAN", "program": "dft", "energy_above_hull_meV_per_atom": 14, "magnetic_order": "none"}, "notes_on_the_results": {"notes": ["Holes, whose edge lies at A: 110 mₑ in the ab plane and 34.1 along c, with a harmonic mean of 63. Their density-of-states mass, with all bands and valleys, is 23.9 mₑ. At the edge's own wavevector, the next band lies 0.05 eV lower. Among the states within 0.1 eV of the edge, that vertical distance falls to zero.", "The interpolation failed our checks on a uniform k-mesh of 100 points, so these masses are from one of 294, with any finer points near the band edges.", "The remaining notes are on the crystal's structure and ground state.", "The crystal lies 14 meV per atom above another structure of this formula, one built by analogy with a form of KGdF₄, in space group Pnma."]}, "run_times": {"this_property": ["r²SCAN single point with band energies, 10 runs (36 atoms, 18 k-points): from 16 s (bands at 19 k-points) to 3.3 min (bands at 320 k-points) on 16 vCPUs (AMD EPYC), summing to 17 min.", "r²SCAN single point with band energies (36 atoms, 18 k-points, bands at 1 k-point): 23 s on 4 vCPUs (AMD EPYC).", "BoltzTraP2, band interpolation and Boltzmann transport, 2 runs (36 atoms, 22 bands): 5 s (143 irreducible k-points) and 11 s (373 irreducible k-points) on 4 vCPUs (AMD EPYC).", "Together these used 4.6 vCPU-hours."]}}